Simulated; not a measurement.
{"material": "amorphous SiO₂/largely crystalline HfO₂ with an oxide layer of 50% Li and 50% Sn, at 3.6×10¹⁴ cations/cm²", "family": "thinner and thicker dipole layers between amorphous silica and largely crystalline hafnia", "design": {"dopant": "Sn", "codopant": "Li", "share": 50, "cations": 4}, "added_cations_1e14_per_cm2": {"Li": 1.81, "Sn": 1.81}, "method": "Learned potentials made this structure. NEP89 quenched the two films, and PET-MAD relaxed them, and then, with every mass set to 25 u, melted the middle of the stack at 5000 K, held it at 3200 K for 4.5 ps, cooled it to 1400 K in 9 ps and then to 100 K, and relaxed it. r²SCAN at 500 eV (PAW, Γ point, dipole correction) then relaxed it for up to 12 steps, towards 0.12 eV/Å. Atoms tagged 0 stayed where the potentials put them, and those tagged 2 moved as one body. The undoped stacks' and crystalline oxides' values were calculated beforehand in the DFT code, with the same PAW files. A threshold shift is the vacuum step of a blank, which is the same stack with a layer of HfO₂, less this stack's. The blank's layer has as many cations as this one. What HSE06 adds to the blank is taken from a blank with eight. No cell was tested for whether bonds still join the silica to the hafnia.", "check_against_measurements": "At this dose the method failed its check. With La, Al and Y, mean shifts from the blank were 0.165 V off, where predicting no shift gives 0.166, though the three came out in the measured order. From the stack with no layer, which wasn't the check's zero, they were 0.05 V off. The measured values were interpolated or scaled from other doses, and the other elements and quantities are unchecked at this one. No measured shift was compared for Li. No measured shift was compared for Sn.", "limits": "There is no silicon channel, gate metal or fixed charge, and the layer was put at the interface by hand. The potentials have no explicit long-range electrostatics. PET-MAD's energies favour large dipoles more than r²SCAN's do, so it probably exaggerates differences between layers. The slab's free faces can set its gap. The melt's height is fixed by an assumed volume for each oxide, which the added thickness mostly repeats.", "note": "This is one small glass. Its step scatters from glass to glass by 0.6 to 1.2 V, depending on the layer, so only the mean of many is a prediction. A state's shares are as the DFT code divides it among the atoms, and another division would give other shares.", "zero_of_the_shifts": "The blank only adds HfO₂ to HfO₂, which should shift nothing, yet its vacuum step lies 0.21 ± 0.05 V from that of the stack with no layer, for an unknown cause. So the zero of these shifts is unsure by about that much, and those from the blank were mostly more negative than the measured ones.", "threshold_shift_of_all_cells_V": {"mean": -0.306, "standard_error": 0.077, "cells": 124, "mean_from_the_stack_with_no_layer": -0.094}, "r2SCAN": {"vacuum_step_hafnia_less_silica_eV": 0.174, "slab_gap_eV": 2.615, "highest_filled_state_shares": {"Si": 0.0, "O": 0.95, "Hf": 0.05, "Li": 0.0, "Sn": 0.0}, "lowest_empty_state_shares": {"Si": 0.04, "O": 0.54, "Hf": 0.03, "Li": 0.0, "Sn": 0.4}, "threshold_shift_V": -1.618, "largest_force_left_eV_per_angstrom": 0.171, "dopants": {"Li": {"effective_coordination_number": 3.4, "oxygen_bond_angstrom": 1.982, "share_of_its_oxygens_on_Si": 0.57, "share_of_its_oxygens_on_Hf": 0.57}, "Sn": {"effective_coordination_number": 5.16, "oxygen_bond_angstrom": 2.048, "share_of_its_oxygens_on_Si": 0.64, "share_of_its_oxygens_on_Hf": 0.55}}, "Si_O_Si_bridges": 43, "oxygens_on_one_Si": 10, "O_O_bonds": 0}, "structure_from_the_learned_potentials": {"cell_angstrom": [10.5, 10.5, 27.0], "elements": "Si O O O O O O Si O Si O O Si O Si Si O O O O O O O Si O Si Si Si O Si O O Si O Si O O O Si Si O O O O O O Si Si O O O O O O Si Si O O O O O Si Si O O O O Si O Si O Si Hf O O Hf O O Hf Hf Hf O O Hf O O Hf O O O O O O Hf Hf O O Hf O O O O O O O O Hf O O Hf O O Hf Hf O O Hf O O O O O O Hf O Hf O O O Hf O O O Hf Hf Hf Hf O O O O O Hf Hf Li O Sn O O Sn O Li O", "tags": "111010101010111010011001010101100011111010010110000111001101001101000001211112221112221121212212111211121112221221221211222121111212212121212222111111111", "positions_angstrom": [[9.547, 0.787, 12.055], [9.978, 10.491, 13.382], [9.364, 5.088, 12.75], [4.388, 4.452, 5.956], [9.874, 7.599, 13.761], [7.135, 4.186, 5.889], [0.307, 0.727, 10.963], [8.097, 5.47, 6.265], [9.447, 2.392, 12.347], [2.338, 1.19, 5.7], [6.169, 1.56, 9.68], [5.652, 2.505, 7.334], [5.082, 8.414, 9.292], [7.661, 6.374, 9.934], [9.57, 3.618, 13.405], [0.326, 8.301, 8.326], [8.04, 8.224, 11.613], [5.387, 7.601, 7.934], [7.51, 8.94, 6.867], [8.032, 0.238, 11.575], [2.97, 8.796, 11.832], [2.685, 3.723, 7.668], [7.8, 0.941, 7.458], [1.526, 1.793, 10.627], [9.202, 10.196, 5.312], [6.046, 2.877, 10.675], [0.176, 9.542, 5.643], [10.282, 6.422, 12.736], [9.549, 5.746, 5.564], [1.696, 4.846, 14.241], [10.156, 6.855, 11.172], [5.148, 8.707, 5.672], [6.307, 1.23, 8.105], [0.181, 9.492, 7.257], [2.92, 8.464, 10.255], [4.53, 5.756, 16.079], [9.424, 8.249, 9.171], [4.111, 7.236, 10.079], [7.4, 5.057, 9.04], [5.132, 10.328, 5.928], [5.982, 2.403, 12.256], [1.743, 5.409, 5.728], [5.978, 4.854, 8.17], [2.154, 2.34, 12.014], [0.517, 6.892, 7.535], [2.896, 1.474, 9.674], [4.103, 9.055, 13.063], [0.481, 6.482, 5.961], [0.49, 7.967, 5.176], [2.345, 2.781, 5.243], [3.814, 0.568, 5.383], [6.376, 9.129, 9.95], [1.518, 8.352, 9.463], [3.206, 4.325, 13.838], [2.765, 4.144, 6.098], [6.256, 7.944, 6.603], [7.274, 3.838, 10.12], [3.846, 9.468, 9.359], [8.501, 5.274, 7.84], [5.654, 9.349, 12.431], [6.557, 0.323, 5.265], [7.849, 10.387, 6.196], [6.984, 9.446, 11.464], [1.304, 6.002, 13.163], [1.267, 0.123, 5.071], [0.987, 2.78, 9.4], [5.297, 0.058, 7.554], [2.272, 2.344, 8.414], [1.971, 1.234, 7.284], [5.749, 4.013, 6.78], [7.004, 6.656, 5.985], [8.822, 7.423, 10.44], [10.077, 2.212, 21.494], [3.551, 10.388, 13.77], [7.358, 4.016, 18.242], [0.872, 5.838, 17.712], [9.946, 2.978, 16.998], [3.679, 3.961, 21.92], [2.237, 7.46, 20.399], [4.828, 5.709, 21.487], [3.984, 3.834, 15.94], [3.928, 9.332, 16.424], [4.853, 7.502, 17.755], [10.075, 5.711, 21.502], [6.077, 5.71, 19.902], [6.119, 0.459, 21.868], [1.016, 2.144, 17.769], [2.535, 2.412, 16.389], [8.927, 7.463, 21.929], [4.015, 7.832, 14.115], [8.931, 0.468, 21.929], [2.101, 0.34, 18.276], [8.928, 3.96, 21.924], [4.826, 9.207, 21.492], [0.87, 9.243, 17.645], [0.827, 9.205, 19.917], [7.621, 1.888, 16.333], [8.346, 3.999, 16.363], [9.578, 9.148, 16.084], [0.87, 3.963, 21.867], [7.104, 9.15, 16.515], [7.348, 7.284, 18.344], [10.119, 7.583, 18.06], [3.355, 9.208, 20.105], [1.451, 8.009, 15.813], [1.345, 0.041, 15.738], [3.437, 7.434, 16.046], [8.606, 2.213, 20.105], [0.871, 0.462, 21.867], [7.492, 7.462, 20.395], [8.36, 3.465, 14.43], [3.679, 7.46, 21.919], [10.078, 9.211, 21.504], [5.861, 5.702, 17.706], [8.605, 9.214, 20.118], [3.351, 5.71, 20.104], [8.437, 0.227, 16.892], [0.834, 2.21, 19.911], [4.858, 0.894, 17.14], [7.098, 0.442, 18.368], [0.825, 5.714, 19.915], [3.358, 2.209, 20.11], [6.12, 3.966, 21.867], [6.061, 2.37, 17.757], [3.68, 0.458, 21.923], [5.56, 9.397, 17.754], [5.99, 3.553, 15.974], [10.075, 0.38, 17.969], [4.605, 3.696, 10.708], [7.493, 0.463, 20.401], [2.164, 7.405, 18.114], [8.604, 5.713, 20.114], [6.119, 7.456, 21.863], [8.54, 7.371, 16.793], [7.49, 3.963, 20.395], [3.334, 0.64, 15.65], [4.826, 2.21, 21.5], [4.352, 2.195, 14.528], [6.08, 2.216, 19.917], [4.635, 3.899, 17.964], [0.869, 7.462, 21.877], [6.08, 9.206, 19.91], [2.241, 3.959, 20.394], [2.242, 0.459, 20.396], [6.599, 2.535, 14.431], [0.542, 3.696, 14.138], [0.374, 9.169, 14.54], [1.686, 4.049, 18.307], [1.987, 5.325, 15.796], [3.973, 2.826, 12.634], [7.274, 5.871, 16.229], [4.315, 5.288, 9.702], [9.716, 5.608, 16.558]]}, "structure_after_r2SCAN": {"cell_angstrom": [10.5, 10.5, 27.0], "elements": "Si O O O O O O Si O Si O O Si O Si Si O O O O O O O Si O Si Si Si O Si O O Si O Si O O O Si Si O O O O O O Si Si O O O O O O Si Si O O O O O Si Si O O O O Si O Si O Si Hf O O Hf O O Hf Hf Hf O O Hf O O Hf O O O O O O Hf Hf O O Hf O O O O O O O O Hf O O Hf O O Hf Hf O O Hf O O O O O O Hf O Hf O O O Hf O O O Hf Hf Hf Hf O O O O O Hf Hf Li O Sn O O Sn O Li O", "tags": "111010101010111010011001010101100011111010010110000111001101001101000001211112221112221121212212111211121112221221221211222121111212212121212222111111111", "positions_angstrom": [[9.627, 0.762, 11.811], [9.976, 10.495, 13.18], [9.495, 5.081, 12.403], [4.388, 4.452, 5.956], [10.047, 7.55, 13.56], [7.135, 4.186, 5.889], [0.395, 0.57, 10.762], [8.097, 5.47, 6.265], [9.619, 2.383, 11.999], [2.338, 1.19, 5.7], [6.186, 1.531, 9.669], [5.652, 2.505, 7.334], [5.086, 8.45, 9.251], [7.649, 6.376, 9.913], [9.671, 3.611, 13.058], [0.326, 8.301, 8.326], [8.057, 8.269, 11.521], [5.387, 7.601, 7.934], [7.51, 8.94, 6.867], [8.117, 0.276, 11.314], [2.926, 9.134, 11.695], [2.685, 3.723, 7.668], [7.8, 0.941, 7.458], [1.572, 1.708, 10.58], [9.202, 10.196, 5.312], [6.062, 2.839, 10.672], [0.176, 9.542, 5.643], [10.422, 6.401, 12.489], [9.549, 5.746, 5.564], [1.826, 4.785, 13.906], [10.218, 6.927, 10.971], [5.148, 8.707, 5.672], [6.307, 1.23, 8.105], [0.181, 9.492, 7.257], [2.915, 8.592, 10.185], [4.668, 5.889, 15.662], [9.376, 8.283, 9.077], [4.114, 7.364, 10.161], [7.382, 5.049, 9.033], [5.132, 10.328, 5.928], [6.057, 2.254, 12.205], [1.743, 5.409, 5.728], [5.978, 4.854, 8.17], [2.164, 2.151, 11.997], [0.517, 6.892, 7.535], [2.944, 1.456, 9.627], [4.176, 9.312, 12.831], [0.481, 6.482, 5.961], [0.49, 7.967, 5.176], [2.345, 2.781, 5.243], [3.814, 0.568, 5.383], [6.425, 9.157, 9.8], [1.514, 8.388, 9.437], [3.29, 4.167, 13.526], [2.765, 4.144, 6.098], [6.256, 7.944, 6.603], [7.271, 3.828, 10.113], [3.844, 9.496, 9.21], [8.501, 5.274, 7.84], [5.711, 9.506, 12.209], [6.557, 0.323, 5.265], [7.849, 10.387, 6.196], [7.053, 9.518, 11.286], [1.459, 5.938, 12.801], [1.267, 0.123, 5.071], [1.011, 2.758, 9.416], [5.297, 0.058, 7.554], [2.272, 2.344, 8.414], [1.971, 1.234, 7.284], [5.749, 4.013, 6.78], [7.004, 6.656, 5.985], [8.815, 7.444, 10.35], [10.325, 2.282, 21.067], [3.797, 10.767, 13.459], [7.594, 4.059, 17.846], [1.03, 5.908, 17.309], [9.868, 2.549, 16.408], [3.927, 4.031, 21.494], [2.485, 7.53, 19.972], [5.076, 5.779, 21.06], [4.064, 3.98, 15.692], [4.285, 9.417, 16.009], [5.078, 7.569, 17.387], [10.323, 5.781, 21.076], [6.325, 5.78, 19.475], [6.367, 0.529, 21.441], [1.078, 2.16, 17.381], [2.61, 2.508, 16.074], [9.176, 7.533, 21.502], [4.024, 8.062, 13.801], [9.179, 0.538, 21.502], [2.322, 0.434, 17.77], [9.176, 4.03, 21.497], [5.074, 9.277, 21.066], [1.012, 9.293, 17.282], [1.075, 9.275, 19.49], [7.482, 1.92, 15.826], [8.425, 4.039, 15.932], [9.818, 9.287, 15.759], [1.118, 4.033, 21.44], [7.391, 9.289, 16.064], [7.54, 7.406, 17.897], [10.296, 7.618, 17.644], [3.603, 9.278, 19.678], [1.605, 8.018, 15.472], [1.572, 0.052, 15.336], [3.62, 7.564, 15.791], [8.854, 2.283, 19.678], [1.119, 0.532, 21.44], [7.74, 7.532, 19.968], [8.41, 3.473, 14.008], [3.927, 7.53, 21.492], [10.326, 9.281, 21.077], [6.081, 5.764, 17.249], [8.854, 9.284, 19.691], [3.599, 5.78, 19.677], [8.744, 0.514, 16.43], [1.082, 2.28, 19.484], [4.984, 0.911, 17.08], [7.425, 0.56, 17.929], [1.073, 5.784, 19.488], [3.606, 2.279, 19.683], [6.368, 4.036, 21.44], [6.199, 2.443, 17.394], [3.928, 0.528, 21.496], [5.9, 9.446, 17.359], [6.184, 3.89, 15.756], [10.281, 0.399, 17.701], [4.608, 3.588, 10.759], [7.741, 0.533, 19.974], [2.387, 7.485, 17.705], [8.852, 5.783, 19.687], [6.367, 7.526, 21.436], [8.728, 7.493, 16.36], [7.738, 4.033, 19.968], [3.508, 0.742, 15.581], [5.074, 2.28, 21.073], [4.62, 2.277, 14.566], [6.328, 2.286, 19.49], [4.733, 3.98, 17.64], [1.117, 7.532, 21.45], [6.328, 9.276, 19.483], [2.489, 4.029, 19.968], [2.49, 0.529, 19.969], [6.652, 2.568, 14.179], [0.606, 3.705, 13.852], [0.561, 9.192, 14.2], [1.69, 4.08, 17.866], [2.137, 5.316, 15.432], [4.028, 2.445, 12.628], [7.496, 6.006, 15.77], [4.17, 5.385, 10.38], [9.875, 5.515, 16.251]]}, "run_times": ["melt and quench of 2 cells with the learned potential PET-MAD, 64 runs (153 atoms): 2,410 to 6,810 s each on 4 vCPUs (AMD EPYC, Intel Xeon).", "r²SCAN relaxation, 128 runs (153 atoms): 100 to 807 s each on 16 vCPUs (AMD EPYC, Intel Xeon).", "HSE06 single point, 4 runs (153 atoms): 536 to 932 s each on 16 vCPUs (AMD EPYC, Intel Xeon)."]}